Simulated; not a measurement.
{"series": "Wet etching by water, with 3 further water molecules: Si(OH)₃ bound to a dopant", "what_changes": "the group that leaves", "about": "These values are gathered from the members' own records, and the series may have further members that aren't given here. A pair of members is compared in the methods that have both. The methods disagree on it if two put it in opposite orders, each by more than any stated margin, and it's otherwise too close to tell if one is within that margin. Signs are counted likewise. A percentage is null where the mean size is within the margin. Agreement between methods doesn't show that they're right.", "quantities": [{"quantity": "the free-energy barrier at 25 °C, in kJ/mol, as the largest rise from the separate reactants, their complex or an intermediate", "methods_and_checks": ["Each cluster is a free molecule, whose name gives the bond that breaks after a dash, or as atoms 1 and 2 of its SMILES, and one step's rate isn't a film's etch rate. The functionals' values are def2-TZVPD single points by PySCF 2.15.1, in SMD water unless another continuum is named, on B3LYP-D4's structures, which a learned potential proposed, and with B3LYP-D4's vibrations. Any CCSD(T) is Psi4 1.11's DLPNO, with MP2's correction to the basis limit and ωB97M-V's solvation. The separate reactants are the cluster alone, and the etchant with its waters, each at 1 mol/L but for water, which is pure. Every method's barrier is along the path whose top is the lowest found by ωB97M-V, though it may start from a minimum beside that path, and every method's highest free energy is on that same path, which needn't be the lowest by the other methods. These calculations missed their check against measurements. ωB97M-V's barriers are 13 kJ/mol (17%) off on average for molecules in water, and order 49 of 53 clearly different pairs rightly, but its differences are about as far off as the measured ones are large. Against films' etch rates it's 27 kJ/mol (30%) off for Si, Ge and their compounds, and 44 (54%) too low for metals' oxides. It orders only 24 of 35 clear pairs of films rightly, and wrongly makes nitride faster than silica in dilute HF, and Ge slower than Si in H₂O₂."], "members": [{"member": "Si(OH)₃–SiH₃", "note": "Associative.", "ωB97M-V": 97.6, "PBE0-D3(BJ)": 94.2, "r²SCAN-D4": 89.8, "LC-ωPBE-D3(BJ)": 112.4, "CCSD(T)": 111.8, "ωB97M-V in C-PCM": 103.9}, {"member": "Si(OH)₃–BH₃⁻", "note": "Direct.", "ωB97M-V": 145.5, "PBE0-D3(BJ)": 124.5, "r²SCAN-D4": 111.1, "LC-ωPBE-D3(BJ)": 138.3, "CCSD(T)": 149.5, "ωB97M-V in C-PCM": 137.2}, {"member": "Si(OH)₃–PH₂", "note": "Associative.", "ωB97M-V": 86.9, "PBE0-D3(BJ)": 83.0, "r²SCAN-D4": 77.6, "LC-ωPBE-D3(BJ)": 95.8, "CCSD(T)": 94.9, "ωB97M-V in C-PCM": 93.7}, {"member": "Si(OH)₃–AsH₂", "note": "Associative.", "ωB97M-V": 72.9, "PBE0-D3(BJ)": 73.9, "r²SCAN-D4": 68.5, "LC-ωPBE-D3(BJ)": 79.3, "ωB97M-V in C-PCM": 72.8}, {"member": "Si(OH)₃–SbH₂", "note": "Associative.", "ωB97M-V": 60.5, "PBE0-D3(BJ)": 61.8, "r²SCAN-D4": 57.0, "LC-ωPBE-D3(BJ)": 68.5, "ωB97M-V in C-PCM": 58.6}], "agreement": {"margin": 4.0, "all methods": {"on_each_member's_sign": {"agree": 5, "disagree": 0}, "on_each_pair's_order": {"agree": 10, "disagree": 0}}, "PBE0-D3(BJ) against ωB97M-V": {"on_each_member's_sign": {"agree": 5, "disagree": 0}, "on_each_pair's_order": {"agree": 10, "disagree": 0}, "mean_difference": -5.2, "mean_absolute_difference_as_percent_of_the_mean_size": 6.6, "mean_absolute_difference_in_changes_between_members_as_percent_of_their_mean_size": 25.4}, "r²SCAN-D4 against ωB97M-V": {"on_each_member's_sign": {"agree": 5, "disagree": 0}, "on_each_pair's_order": {"agree": 10, "disagree": 0}, "mean_difference": -11.9, "mean_absolute_difference_as_percent_of_the_mean_size": 12.8, "mean_absolute_difference_in_changes_between_members_as_percent_of_their_mean_size": 34.3}, "LC-ωPBE-D3(BJ) against ωB97M-V": {"on_each_member's_sign": {"agree": 5, "disagree": 0}, "on_each_pair's_order": {"agree": 10, "disagree": 0}, "mean_difference": 6.18, "mean_absolute_difference_as_percent_of_the_mean_size": 9.8, "mean_absolute_difference_in_changes_between_members_as_percent_of_their_mean_size": 23.9}, "ωB97M-V in C-PCM against ωB97M-V": {"on_each_member's_sign": {"agree": 5, "disagree": 0}, "on_each_pair's_order": {"agree": 10, "disagree": 0}, "mean_difference": 0.56, "mean_absolute_difference_as_percent_of_the_mean_size": 5.0, "mean_absolute_difference_in_changes_between_members_as_percent_of_their_mean_size": 19.7}, "CCSD(T) against ωB97M-V": {"on_each_member's_sign": {"agree": 3, "disagree": 0}, "on_each_pair's_order": {"agree": 3, "disagree": 0}, "mean_difference": 8.73, "mean_absolute_difference_as_percent_of_the_mean_size": 7.9, "mean_absolute_difference_in_changes_between_members_as_percent_of_their_mean_size": 17.4}}}, {"quantity": "the path's highest free energy above the separate reactants at 25 °C, in kJ/mol", "methods_and_checks": ["Each cluster is a free molecule, whose name gives the bond that breaks after a dash, or as atoms 1 and 2 of its SMILES, and one step's rate isn't a film's etch rate. The functionals' values are def2-TZVPD single points by PySCF 2.15.1, in SMD water unless another continuum is named, on B3LYP-D4's structures, which a learned potential proposed, and with B3LYP-D4's vibrations. Any CCSD(T) is Psi4 1.11's DLPNO, with MP2's correction to the basis limit and ωB97M-V's solvation. The separate reactants are the cluster alone, and the etchant with its waters, each at 1 mol/L but for water, which is pure. Every method's barrier is along the path whose top is the lowest found by ωB97M-V, though it may start from a minimum beside that path, and every method's highest free energy is on that same path, which needn't be the lowest by the other methods. These calculations missed their check against measurements. ωB97M-V's barriers are 13 kJ/mol (17%) off on average for molecules in water, and order 49 of 53 clearly different pairs rightly, but its differences are about as far off as the measured ones are large. Against films' etch rates it's 27 kJ/mol (30%) off for Si, Ge and their compounds, and 44 (54%) too low for metals' oxides. It orders only 24 of 35 clear pairs of films rightly, and wrongly makes nitride faster than silica in dilute HF, and Ge slower than Si in H₂O₂."], "members": [{"member": "Si(OH)₃–SiH₃", "ωB97M-V": 97.6, "PBE0-D3(BJ)": 94.2, "r²SCAN-D4": 89.8, "LC-ωPBE-D3(BJ)": 112.4, "CCSD(T)": 111.8, "ωB97M-V in C-PCM": 103.9}, {"member": "Si(OH)₃–BH₃⁻", "ωB97M-V": 145.5, "PBE0-D3(BJ)": 124.5, "r²SCAN-D4": 111.1, "LC-ωPBE-D3(BJ)": 138.3, "CCSD(T)": 149.5, "ωB97M-V in C-PCM": 137.2}, {"member": "Si(OH)₃–PH₂", "ωB97M-V": 86.9, "PBE0-D3(BJ)": 83.0, "r²SCAN-D4": 77.6, "LC-ωPBE-D3(BJ)": 95.8, "CCSD(T)": 94.9, "ωB97M-V in C-PCM": 93.7}, {"member": "Si(OH)₃–AsH₂", "ωB97M-V": 72.9, "PBE0-D3(BJ)": 73.9, "r²SCAN-D4": 68.5, "LC-ωPBE-D3(BJ)": 79.3, "ωB97M-V in C-PCM": 72.8}, {"member": "Si(OH)₃–SbH₂", "ωB97M-V": 60.5, "PBE0-D3(BJ)": 61.8, "r²SCAN-D4": 57.0, "LC-ωPBE-D3(BJ)": 68.5, "ωB97M-V in C-PCM": 58.6}], "agreement": {"margin": 4.0, "all methods": {"on_each_member's_sign": {"agree": 5, "disagree": 0}, "on_each_pair's_order": {"agree": 10, "disagree": 0}}, "PBE0-D3(BJ) against ωB97M-V": {"on_each_member's_sign": {"agree": 5, "disagree": 0}, "on_each_pair's_order": {"agree": 10, "disagree": 0}, "mean_difference": -5.2, "mean_absolute_difference_as_percent_of_the_mean_size": 6.6, "mean_absolute_difference_in_changes_between_members_as_percent_of_their_mean_size": 25.4}, "r²SCAN-D4 against ωB97M-V": {"on_each_member's_sign": {"agree": 5, "disagree": 0}, "on_each_pair's_order": {"agree": 10, "disagree": 0}, "mean_difference": -11.9, "mean_absolute_difference_as_percent_of_the_mean_size": 12.8, "mean_absolute_difference_in_changes_between_members_as_percent_of_their_mean_size": 34.3}, "LC-ωPBE-D3(BJ) against ωB97M-V": {"on_each_member's_sign": {"agree": 5, "disagree": 0}, "on_each_pair's_order": {"agree": 10, "disagree": 0}, "mean_difference": 6.18, "mean_absolute_difference_as_percent_of_the_mean_size": 9.8, "mean_absolute_difference_in_changes_between_members_as_percent_of_their_mean_size": 23.9}, "ωB97M-V in C-PCM against ωB97M-V": {"on_each_member's_sign": {"agree": 5, "disagree": 0}, "on_each_pair's_order": {"agree": 10, "disagree": 0}, "mean_difference": 0.56, "mean_absolute_difference_as_percent_of_the_mean_size": 5.0, "mean_absolute_difference_in_changes_between_members_as_percent_of_their_mean_size": 19.7}, "CCSD(T) against ωB97M-V": {"on_each_member's_sign": {"agree": 3, "disagree": 0}, "on_each_pair's_order": {"agree": 3, "disagree": 0}, "mean_difference": 8.73, "mean_absolute_difference_as_percent_of_the_mean_size": 7.9, "mean_absolute_difference_in_changes_between_members_as_percent_of_their_mean_size": 17.4}}}, {"quantity": "the free energy of the whole reaction with the neutral reagent, between separate molecules with no explicit water at 25 °C, in kJ/mol", "methods_and_checks": ["Each cluster is a free molecule, whose name gives the bond that breaks after a dash, or as atoms 1 and 2 of its SMILES, and one step's rate isn't a film's etch rate. The functionals' values are def2-TZVPD single points by PySCF 2.15.1, in SMD water unless another continuum is named, on B3LYP-D4's structures, which a learned potential proposed, and with B3LYP-D4's vibrations. Any CCSD(T) is Psi4 1.11's DLPNO, with MP2's correction to the basis limit and ωB97M-V's solvation. The separate reactants are the cluster alone, and the etchant with its waters, each at 1 mol/L but for water, which is pure.", "Against eight measured equilibria, ωB97M-V's net reactions are 28 kJ/mol (109%) too favourable for the four in which HF replaces a borate's OH, and 6 (47%) off on average for the rest."], "members": [{"member": "Si(OH)₃–SiH₃", "ωB97M-V": -129.6, "PBE0-D3(BJ)": -109.9, "r²SCAN-D4": -124.5, "LC-ωPBE-D3(BJ)": -115.9, "CCSD(T)": -125.7, "ωB97M-V in C-PCM": -133.7}, {"member": "Si(OH)₃–BH₃⁻", "ωB97M-V": -109.1, "PBE0-D3(BJ)": -98.5, "r²SCAN-D4": -112.5, "LC-ωPBE-D3(BJ)": -102.6, "CCSD(T)": -108.7, "ωB97M-V in C-PCM": -110.5}, {"member": "Si(OH)₃–PH₂", "ωB97M-V": -97.9, "PBE0-D3(BJ)": -83.3, "r²SCAN-D4": -94.1, "LC-ωPBE-D3(BJ)": -88.5, "CCSD(T)": -95.8, "ωB97M-V in C-PCM": -103.4}, {"member": "Si(OH)₃–AsH₂", "ωB97M-V": -92.3, "PBE0-D3(BJ)": -78.5, "r²SCAN-D4": -89.9, "LC-ωPBE-D3(BJ)": -84.3, "CCSD(T)": -90.2, "ωB97M-V in C-PCM": -97.0}, {"member": "Si(OH)₃–SbH₂", "ωB97M-V": -97.0, "PBE0-D3(BJ)": -81.3, "r²SCAN-D4": -94.4, "LC-ωPBE-D3(BJ)": -88.8, "CCSD(T)": -93.6, "ωB97M-V in C-PCM": -101.3}], "agreement": {"margin": 4.0, "all methods": {"on_each_member's_sign": {"agree": 5, "disagree": 0}, "on_each_pair's_order": {"agree": 8, "disagree": 0, "too_close_to_tell": 2}}, "PBE0-D3(BJ) against ωB97M-V": {"on_each_member's_sign": {"agree": 5, "disagree": 0}, "on_each_pair's_order": {"agree": 8, "disagree": 0, "too_close_to_tell": 2}, "mean_difference": 14.9, "mean_absolute_difference_as_percent_of_the_mean_size": 14.1, "mean_absolute_difference_in_changes_between_members_as_percent_of_their_mean_size": 23.2}, "r²SCAN-D4 against ωB97M-V": {"on_each_member's_sign": {"agree": 5, "disagree": 0}, "on_each_pair's_order": {"agree": 9, "disagree": 0, "too_close_to_tell": 1}, "mean_difference": 2.1, "mean_absolute_difference_as_percent_of_the_mean_size": 3.3, "mean_absolute_difference_in_changes_between_members_as_percent_of_their_mean_size": 21.2}, "LC-ωPBE-D3(BJ) against ωB97M-V": {"on_each_member's_sign": {"agree": 5, "disagree": 0}, "on_each_pair's_order": {"agree": 9, "disagree": 0, "too_close_to_tell": 1}, "mean_difference": 9.16, "mean_absolute_difference_as_percent_of_the_mean_size": 8.7, "mean_absolute_difference_in_changes_between_members_as_percent_of_their_mean_size": 18.2}, "CCSD(T) against ωB97M-V": {"on_each_member's_sign": {"agree": 5, "disagree": 0}, "on_each_pair's_order": {"agree": 8, "disagree": 0, "too_close_to_tell": 2}, "mean_difference": 2.38, "mean_absolute_difference_as_percent_of_the_mean_size": 2.3, "mean_absolute_difference_in_changes_between_members_as_percent_of_their_mean_size": 9.6}, "ωB97M-V in C-PCM against ωB97M-V": {"on_each_member's_sign": {"agree": 5, "disagree": 0}, "on_each_pair's_order": {"agree": 9, "disagree": 0, "too_close_to_tell": 1}, "mean_difference": -4.0, "mean_absolute_difference_as_percent_of_the_mean_size": 3.8, "mean_absolute_difference_in_changes_between_members_as_percent_of_their_mean_size": 10.1}}}]}